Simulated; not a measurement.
{"formula": "CuZnMnSnSe4", "space_group": "I-4", "property": "lattice thermal conductivity", "of": {"temperature_K": 300}, "method": {"name": "the phonons' Boltzmann equation with three-phonon, four-phonon and isotope scattering but none by spins, and wave-like tunnelling between branches, on forces from r²SCAN+rVV10", "program": "The DFT code, phono3py 4.13 and FourPhonon 1.3, with our own scripts for the force constants", "known_error": "In our test of r²SCAN near 300 K on 44 crystals that are bonded in three dimensions, it lay typically 13% above single crystals' measured values and 50% above polycrystals', and one in ten was off by a factor of 2. None of those was a metal or a magnet, or held hydrogen."}, "notes": ["The crystal is taken as perfectly ordered, and any mixing of its elements on one kind of site, as in a solid solution, would usually lower the conductivity, and greatly if their masses differ widely.", "The conductivity is a mean over directions, for the perfect lattice as it is at 0 K, whether or not that survives to this temperature.", "The force constants were fitted to the forces in 86 randomly displaced supercells, without the long-range forces of Born charges, for which the crystal's gap in r²SCAN+rVV10 is too narrow.", "The strongest bonds set the cubic forces' share, which says little of a loosely held atom.", "The carriers' medians are weighted by the heat that each mode carries, and that of the free path needn't be the product of the other two. These medians follow whichever modes still carry the heat, so more scattering can raise them.", "Branches are counted from the lowest at each wavevector.", "The phonons' mesh has 1,210 wavevectors, and a listed mode's share of the heat is that of all its equivalent wavevectors together. The modes nearest Γ also stand for the longer waves that the mesh misses, so their shares, and those of the lowest frequencies, depend on the mesh.", "Tunnelling between branches is in the conductivity, and is left out of the shares of the heat and of the medians.", "The heat capacity and the diffusivity too are the vibrations' alone.", "Wavevectors q are in the reciprocal axes of the conventional cell.", "The values leave out spin–orbit coupling.", "The remaining notes are on the crystal's structure and ground state.", "r²SCAN+rVV10 can choose the wrong magnetic order, or give one to a crystal that really has none."], "caution": "The crystal's structure or ground state is in some doubt; see the notes after the results.", "structure": {"cell": {"a": 5.805, "c": 11.657}, "sites": [["Cu", "2a", 0, 0, 0], ["Zn", "2c", 0, 0.5, 0.25], ["Mn", "2d", 0, 0.5, 0.75], ["Sn", "2b", 0, 0, 0.5], ["Se", "8g", 0.2219, 0.2301, 0.1303]], "relaxed_in": "r²SCAN+rVV10", "starting_structure": "a calculated one from the Open Quantum Materials Database"}, "values": {"conductivity_W_per_m_K": 1.2, "conductivity_by_axis_W_per_m_K": {"a": 1.4, "b": 1.4, "c": 0.85}, "isotopically_pure_conductivity_W_per_m_K": 1.2, "conductivity_in_100_nm_grains_W_per_m_K": 0.99, "conductivity_by_axis_within_one_100_nm_grain_W_per_m_K": {"a": 1.1, "b": 1.1, "c": 0.72}, "frequency_below_which_heat_is_carried_in_100_nm_grains_cm-1": {"50%": 49, "90%": 119}, "percent_of_heat_by_the_lowest_three_branches_in_100_nm_grains": 49, "lattice_thermal_diffusivity_mm2_per_s": 0.74, "isochoric_heat_capacity_MJ_per_m3_K": 1.62, "heat_carriers": {"median_free_path_nm": 6.0, "median_speed_km_per_s": 1.5, "median_lifetime_ps": 5.1, "percent_of_heat_capacity_that_carries_half_the_heat": 2.9}, "frequency_below_which_heat_is_carried_cm-1": {"50%": 38, "90%": 114}, "percent_of_heat_by_frequency_cm-1": {"0 to 20": 22, "20 to 40": 30, "40 to 60": 14, "60 to 80": 11, "80 to 100": 7, "100 to 120": 8, "120 to 140": 5, "over 140": 3}, "percent_of_heat_by_branch": {"1": 11, "2": 17, "3": 30, "4": 2, "5": 4, "6": 4, "7 to 24": 32}, "modes_that_carry_the_most_heat": [{"branch": 3, "at": "q = (1/11, 0, 0)", "equivalent_wavevectors": 4, "frequency_cm-1": 19, "speed_km_per_s": 3.7, "lifetime_ps": 62, "percent_of_heat": 10.1}, {"branch": 3, "at": "q = (1/11, 0, 1/5)", "equivalent_wavevectors": 8, "frequency_cm-1": 28, "speed_km_per_s": 3.5, "lifetime_ps": 15, "percent_of_heat": 4.0}, {"branch": 3, "at": "q = (0, 0, 1/5)", "equivalent_wavevectors": 2, "frequency_cm-1": 21, "speed_km_per_s": 3.6, "lifetime_ps": 35, "percent_of_heat": 3.1}, {"branch": 3, "at": "q = (1/11, 1/11, 0)", "equivalent_wavevectors": 4, "frequency_cm-1": 27, "speed_km_per_s": 3.5, "lifetime_ps": 18, "percent_of_heat": 2.2}, {"branch": 3, "at": "q = (2/11, 0, 0)", "equivalent_wavevectors": 4, "frequency_cm-1": 38, "speed_km_per_s": 3.3, "lifetime_ps": 18, "percent_of_heat": 1.8}, {"branch": 3, "at": "q = (1/11, 1/11, 1/5)", "equivalent_wavevectors": 8, "frequency_cm-1": 33, "speed_km_per_s": 3.0, "lifetime_ps": 7.7, "percent_of_heat": 1.3}, {"branch": 1, "at": "q = (1/11, 1/11, 0)", "equivalent_wavevectors": 4, "frequency_cm-1": 10, "speed_km_per_s": 1.3, "lifetime_ps": 58, "percent_of_heat": 1.1}, {"branch": 3, "at": "q = (2/11, 0, 1/5)", "equivalent_wavevectors": 8, "frequency_cm-1": 42, "speed_km_per_s": 2.8, "lifetime_ps": 7.3, "percent_of_heat": 1.0}], "heat_capacity_weighted_anharmonic_linewidth_percent_of_frequency": 3.6, "cubic_forces_at_classical_thermal_displacements_percent_of_harmonic": 24, "four_phonon_percent_of_heat_carrying_phonons_scattering": 13, "tunnelling_percent_of_conductivity": 12}, "ground_state": {"method": "r²SCAN+rVV10", "program": "dft", "energy_above_hull_meV_per_atom": 99, "magnetic_order": "antiferromagnetic"}, "notes_on_the_results": {"notes": ["The forces are those of the antiferromagnetic state that was calculated, at 0 K. Its spins then have less symmetry than the crystal, so the fit averages the force constants over their domains, and misses the harmonic forces by 3.7%. Heat that the spins carry is left out, and so is their scattering of phonons. That scattering would lower the lattice's part, above all where the spins are disordered. In our test at 300 K, MnF₂, MnO and MnTe, and NiO and Fe₂O₃ with a U, came out at 0.7 to 1.4 times their measured conductivities, but Cr₂O₃ at 3.4 times.", "The conductivity would be 14% higher without four-phonon scattering, and 2% lower in the relaxation-time approximation.", "Our own correction for the longest sound waves, which phono3py's mesh samples poorly, gives 9% of the conductivity.", "The grains' walls are taken to scatter every phonon. The conductivity in grains includes 0.15 W/(m K) of tunnelling, which was calculated again with the walls' scattering added to the modes' widths. The values by axis within one grain include tunnelling.", "Tunnelling isn't calculated again for the mean values without four-phonon scattering and with one isotope of each element, but is held at 0.15 W/(m K).", "By the fitted force constants, the lowest optical mode at Γ is 53 cm⁻¹, moving the atoms mostly perpendicular to c, with 51% of its kinetic energy on Se, 22% on Sn and 13% on Mn; and the lowest mode of the waves that double the cell, at the zone-boundary point q = (0, 0, 1), is 22 cm⁻¹, with 49% of its kinetic energy on Se, 35% on Sn and 16% on Cu. Under 40 cm⁻¹ the fit can be off by tens of cm⁻¹, and can hide a weak instability. A mode can be low because its atoms are heavy, so these shares needn't show which atom is held most loosely.", "A separate calculation of its harmonic spectrum, by frozen waves, found no imaginary mode at its own wavevectors.", "The remaining notes are on the crystal's structure and ground state.", "A non-collinear magnetic order, of which none was calculated, is likely to be lower.", "In its magnetic order, a distortion strains the crystal by up to 1.8% and shifts atoms by up to 0.08 Å, which is averaged out in the structure that is given.", "Calculated moments can open a gap as narrow as this crystal's in one that is really a metal, as r²SCAN's do in TaSe₂, though a real gap may also be wider."]}, "run_times": {"this_property": ["Drawing of randomly displaced supercells: 2 s on 4 vCPUs (AMD EPYC).", "r²SCAN+rVV10 single point, 90 runs (spin-polarised): from 82 s (64 atoms, 15 k-points) to 11 min (80 atoms, 40 k-points) on 16 vCPUs, summing to 4.8 h.", "phono3py and FourPhonon, phonon Boltzmann transport with three-phonon scattering and randomly sampled four-phonon processes, after a fit of force constants to given forces (8 atoms, 1,210 three-phonon q-points): 3.4 min on 16 vCPUs (Intel Xeon).", "Together these used 77 vCPU-hours."]}}